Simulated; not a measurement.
{"formula": "NiRh3Zn2", "space_group": "Cmmm", "property": "magnetocrystalline anisotropy and orbital moments", "method": {"name": "r²SCAN with spin–orbit coupling, in the projected form, by second variation, summed by tetrahedra, without the spins' canting", "program": "dft", "known_error": "On 20 ferromagnetic metals in our tests, given their measured structures and orders, it had the measured easy direction for 16 and the anisotropy constant within a factor of two for 10, but another order can reverse its sign. r²SCAN has no unique form for spins that can tilt. On 60 random magnets with small cells, in the DFT code but with smearing, older PAW data and coarser k-meshes, the spin–orbit part in its multicollinear form, which we trust less, differed from the projected form's by a median of 21%, and had the other sign for 6."}, "notes": ["The anisotropy field is 2K/M, the magnetic hardness is √(K/μ₀M²), and the bound on the energy product is for a coercivity as large as that field.", "The anisotropy is for 0 K, and includes the dipolar energy. We haven't tested the orbital moments against measurements.", "An element's sites are numbered as they come in the structure.", "The remaining notes are on the crystal's structure and ground state.", "r²SCAN can give a metal moments that are too large, or that the real one lacks, and can choose the wrong order."], "values": {"anisotropy_constant_MJ_per_m3": 0.29, "anisotropy_energy_meV_per_magnetic_atom": 0.14, "easy_axis": "b", "hard_axis": "a", "direction_is_clear_of_the_k_point_error": true, "anisotropy_field_T": 2.1, "magnetic_hardness_parameter": 1.7, "bound_on_the_energy_product_kJ_per_m3": 25, "spin_magnetisation_T": 0.36, "orbital_moments_μB": {"spins along b": {"Ni": 0.085, "Rh1": 0.031, "Rh2": 0.03}, "spins along c": {"Ni": 0.077, "Rh1": 0.03, "Rh2": 0.033}}}, "structure": {"cell": {"a": 4.188, "b": 12.581, "c": 5.945}, "sites": [["Ni", "4i", 0, 0.1648, 0], ["Rh", "4k", 0, 0, 0.2473], ["Rh", "8n", 0, 0.3312, 0.2434], ["Zn", "2b", 0.5, 0, 0], ["Zn", "2c", 0.5, 0, 0.5], ["Zn", "4j", 0, 0.1666, 0.5]], "relaxed_in": "r²SCAN", "starting_structure": "a calculated one from the Alexandria database"}, "ground_state": {"method": "r²SCAN", "program": "dft", "energy_above_hull_meV_per_atom": 29, "magnetic_order": "ferromagnetic"}, "notes_on_the_results": {"notes": ["Spin–orbit coupling is added to the collinear state by second variation. In r²SCAN the spin moments within atomic spheres are Ni 1.20, Rh1 0.40, Rh2 0.49 μB. The magnetic atoms are taken to be those of Ni.", "The easiest direction is b. Spins along c cost 0.144 meV per magnetic atom more, and along a, the hardest, 0.159. The barrier between the first two is K = 0.294 MJ/m³, to within about 0.050 from the k-points and how they are summed.", "In meV per magnetic atom, the energy along c less that along b is made of +0.128 from spin–orbit coupling in second variation with smearing, +0.012 from removing the smearing and +0.004 from the dipolar fields between the atoms (without a sample's shape). Half the change in each element's spin–orbit energy is Ni −0.024, Rh +0.128, Zn −0.004. That splits what two elements cause together equally between them, and would add up to the first part if second order were exact.", "Orbital moments are means over a site's atoms, projected on orthogonalised (Löwdin) atomic orbitals, in second variation, and positive where parallel to the atom's spin.", "The dipolar part is summed over the spin density of the run without spin–orbit coupling. It leaves out each atom's field on itself, taking an atom to be all the points that lie nearest to it.", "In its projected form, r²SCAN sees the spin density only along the direction that is being tested, so a tilt of the spins away from that direction has no exchange field. Symmetry lets the spins cant when they lie along some of these directions. The projected form leaves out the energy of that canting, which can exceed the whole anisotropy, and reverse its sign.", "The finest k-mesh has 2,400 points. The directions' energies are summed on it by tetrahedra, which have no smearing but converge more slowly with the k-mesh. The density, the spin and orbital moments and the elements' shares have a Gaussian smearing of 0.1 eV. The PAW data and the cutoff, of 528 eV, are the defaults of the DFT code."]}, "run_times": {"this_property": ["r²SCAN single point (12 atoms, 300 k-points, spin-polarised): 29 s on 8 vCPUs (Intel Xeon).", "NumPy and SciPy, dipolar sum over the spin density: 6 s on 8 vCPUs (Intel Xeon).", "r²SCAN single point with force-theorem magnetic anisotropy, continued from the converged state (12 atoms, 300 k-points, 2,400-point k-mesh for the non-self-consistent bands, spin-polarised): 5.6 min on 8 vCPUs (Intel Xeon).", "Together these used 49 vCPU-minutes."]}}